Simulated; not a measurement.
{"formula": "CdGaON", "space_group": "Pca2_1", "property": "point defect", "of": {"defect": "In on Cd's site"}, "method": {"name": "r²SCAN supercell at one k-point, searched from several starting structures in PBEsol, corrected for its size, and set against HSE06's band edges", "program": "VASP 6.6.1, with our DFT code for the band edges and the permittivity, and pydefect 0.10.1 for the correction"}, "notes": ["Charges from +1 to −1 were calculated, in a supercell of 64 atoms whose images lie 10.5 Å apart. There, at one mean-value k-point, away from Γ, VASP relaxed ten defect structures with PBEsol, and then, with r²SCAN, the best at each charge that the defect held. A relaxation stops, often at its first step in the second functional, once it is predicted to gain under 4 meV more in the first or 8 meV in the second, and that gain is counted. One that runs out of steps may have up to 50 meV left. The size correction (after Kumagai and Oba) uses a static permittivity of 10.1 to 12.8 by axis.", "Only the nearest neighbours are listed, so longer bonds may be left out.", "The remaining notes are on the crystal's structure and ground state.", "The gap of an oxide of Zn, Cd, In or tetravalent Sn in r²SCAN is often half the real one."], "caution": "Some of these results are doubtful; see the notes after them.", "values": {"host_band_gap_eV": 1.65, "stable_charges": [1, 0], "transition_levels": [{"charges": "+1/0", "above_valence_band_eV": 1.63, "below_conduction_band_eV": 0.02, "kind": "shallow donor"}], "formation_energy_with_fermi_level_at_valence_band_top_eV": {"+1": -1.6, "0": 0.04}, "formation_energy_with_fermi_level_in_mid_gap_eV": -0.77, "growth_for_these_energies": {"chemical_potentials_from_elements_at_0_K_eV": {"In": -0.73, "Cd": 0.0}, "in_equilibrium_with": ["the phases into which the crystal would decompose, in its place", "elemental Cd", "solid GaN from the Materials Project", "solid Ga₂O₃ from the Materials Project", "solid CdIn₂O₄ from the Materials Project"]}}, "structure": {"cell": {"a": 5.803, "b": 6.92, "c": 5.347}, "sites": [["Cd", "4a", 0.0711, 0.1448, 0], ["Ga", "4a", 0.0909, 0.6051, 0.0097], ["O", "4a", 0.0479, 0.1516, 0.4268], ["N", "4a", 0.1042, 0.5937, 0.3694]], "relaxed_in": "r²SCAN", "starting_structure": "a calculated one from the Open Quantum Materials Database"}, "ground_state": {"method": "r²SCAN", "program": "our DFT code", "energy_above_hull_meV_per_atom": 51, "magnetic_order": "none"}, "notes_on_the_results": {"notes": ["Aligned by the mean electrostatic potential, HSE06's valence-band top lies 0.55 eV below r²SCAN's, and its conduction-band bottom 0.23 eV above r²SCAN's, whose gap is 0.87 eV with the supercell's settings. Unless it is said below, a deep level stays put while those edges move, so its depth changes by that edge's shift.", "The level (+1/0) is shallow: no deeper state of its electron was found by a search that began in PBEsol, and a hydrogen-like model with a calculated band mass of 0.16 free-electron masses binds it by roughly 0.017 eV.", "At a charge of +1, it has 3 O at 2.09 to 2.14 Å and 1 N at 2.10 Å, where Cd had 1 N at 2.19 Å and 3 O at 2.20 to 2.29 Å.", "By these energies the crystal can't form from N₂ and O₂ at 1000 K and 1 bar (−1.03 eV for N and −1.10 eV for O), so, of the growths that its competing phases allow, the one that needs the least of those gases is taken, whether or not it is the best. These energies put the crystal 48 meV per atom above its competing phases of other formulas, so it is taken as level with them, which narrows the chemical potentials' range or fixes them.", "At a charge of −1 the extra electrons spread widely from each of the search's usual starting structures that settled in PBEsol, whose conduction band lies too low. So four distorted starting structures were relaxed again at a k-point where that band lies 0.99 eV higher. None gave a settled structure with those electrons localised in the gap. A DX centre isn't ruled out.", "With the Fermi level less than 1.60 eV above the valence-band top its energy is below zero, so it would form until it had pushed the Fermi level back."], "on_the_method": {"known_error": "Twenty donors' levels were 0.15 eV from measured ones on average, but the seven deeper than 0.1 eV were 0.4 off and the worst 1.4; formation energies were 0.5 eV off for Schottky and Frenkel pairs, nearly all in halides, and a like calculation of neutral oxygen vacancies was 0.8 eV off."}}, "run_times": {"this_property": ["Our DFT code, r²SCAN single point (16 atoms, 48 k-points): 13 s on 4 vCPUs (Intel Xeon 6975P-C).", "Our DFT code, HSE06 single point (16 atoms, 90 k-points): 99 s on 16 vCPUs (AMD EPYC).", "Our DFT code, r²SCAN single point with band energies (16 atoms, 108 k-points, bands at 4 k-points): 3 s on one H100 GPU.", "Our DFT code, r²SCAN DFPT Γ-point phonons, permittivity and Born charges with their ground state (16 atoms, 120 k-points, 1,188-point k-mesh for the density and further k-points of its own for the field's response): 8.2 min on 16 vCPUs (AMD EPYC).", "pydefect, finite-size charge corrections, 9 runs: 2 to 3 s each on 4 vCPUs, summing to 26 s.", "Its runs, timed or not, include those on the perfect crystal, and any on an element, but not those behind its hull of competing phases."]}}